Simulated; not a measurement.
{"formula": "Sr3Cu2O4Cl2", "space_group": "I4/mmm", "property": "relaxed structure and formation energy", "method": {"name": "r²SCAN", "program": "dft", "known_error": "On oxides and halides in our tests, it missed measured formation enthalpies by 0.07 eV per atom and volumes by 1% on average. Its competing phases and elements may have used any of our builds. Put on one zero, their energies agreed within 0.13 meV per atom in nine of ten, but about one magnetic run in fifty ended in another state."}, "notes": ["A learned potential took the relaxation's first steps, and DFT finished it. No distortion of lower symmetry was looked for, except any that an order of spins or orbitals brings, so the crystal may be unstable against one.", "The hull is built from a list of measured and predicted phases of these elements, in the same method. Most of those were relaxed by a learned potential and then loosely by DFT, which in a few left the potential's cell as it was.", "In our tests the cohesive energies of 22 transition metals missed by 0.4 eV per atom on average, and a compound carries its elements' errors in proportion.", "A label such as Sr1 counts that element's sites, in the structure's order.", "The formation energy is relative to fcc Sr (ferromagnetic in r²SCAN, unlike the real metal; the moments lower that metal by about 8 meV per Sr atom), fcc Cu, O₂ molecules and Cl₂ molecules.", "Our list of phases has no other structure of this formula, so none was compared.", "Its gap is called direct or indirect in the zone of the magnetic cell, which is twice as large as the crystal's primitive cell and folds its bands.", "r²SCAN can choose the wrong magnetic order, or give one to a crystal that really has none."], "caution": "Some of these results are doubtful; see the notes after them.", "structure": {"cell": {"a": 3.938, "c": 22.696}, "sites": [["Sr", "2a", 0, 0, 0], ["Sr", "4e", 0, 0, 0.1497], ["Cu", "4e", 0, 0, 0.4256], ["O", "8g", 0, 0.5, 0.0761], ["Cl", "4e", 0, 0, 0.2979]], "relaxed_in": "r²SCAN", "before_relaxation": {"source": "a calculated one, made by putting other elements into a structure from the Materials Project or the Crystallography Open Database and relaxing it with the learned potential PET-OMat", "space_group": "I4/mmm", "cell": {"a": 3.968, "c": 23.093}, "sites": [["Sr", "2a", 0, 0, 0], ["Sr", "4e", 0, 0, 0.1491], ["Cu", "4e", 0, 0, 0.4265], ["O", "8g", 0, 0.5, 0.0758], ["Cl", "4e", 0, 0, 0.2986]]}}, "values": {"formation_energy_eV_per_atom": -2.223, "energy_above_hull_meV_per_atom": 0, "cohesive_energy_eV_per_atom": 4.69, "band_gap_eV": 0.37, "gap_is_direct": false, "least_direct_gap_eV": 1.2, "density_g_per_cm3": 4.95, "volume_Å3_per_atom": 16.0, "magnetic_order": "antiferromagnetic", "kind_of_order_is_decided_in_this_method": true, "net_moment_μB_per_formula_unit": 0.0, "dimensions_of_bonding": 3, "is_polar": false, "nearest_neighbours_Å": {"Cu–O": 1.97, "Sr–O": 2.58, "Cu–Cl": 2.9}, "neighbours": {"Sr1": "8 O at 2.62 Å [distorted SrO₈ cube]", "Sr2": "4 O at 2.58 Å, 5 Cl (4 at 3.03 and 1 at 3.36 Å) and 4 Cu at 3.27 Å", "Cu": "4 O at 1.97 Å and 1 Cl at 2.90 Å [CuO₄Cl square pyramid]", "O": "2 Cu at 1.97 Å (178° apart) and 4 Sr (2 at 2.58 and 2 at 2.62 Å)", "Cl": "1 Cu at 2.90 Å and 5 Sr (4 at 3.03 and 1 at 3.36 Å)"}, "shortest_distances_of_other_pairs_Å": {"Sr–Cu": 3.26, "Cu–Cu": 3.38, "Sr–Sr": 3.4}, "lowest_mixture_of_other_formulas": [{"formula": "Sr2CuO2Cl2", "space_group": "I4/mmm", "share_of_atoms": 0.636, "formation_energy_eV_per_atom": -2.382, "structure_is_from": "the Materials Project"}, {"formula": "SrCuO2", "space_group": "Cmcm", "share_of_atoms": 0.364, "formation_energy_eV_per_atom": -1.941, "structure_is_from": "the Materials Project"}], "energy_above_that_mixture_meV_per_atom": -1}, "notes_on_the_results": {"notes": ["Through its 8 O, Sr1 shares faces with 2 Sr, edges with 4 Sr and 8 Cu, and corners with 8 Sr. Through its 4 O and 5 Cl, Sr2 shares faces with 5 Sr and 4 Cu, edges with 4 Sr, and corners with 8 Sr and 1 Cu. Through its 4 O and 1 Cl, Cu shares faces with 4 Sr, edges with 4 Sr, and corners with 1 Sr and 4 Cu (Cu–O–Cu 178°).", "The relaxed crystal is itself among the listed phases, one from Alexandria.", "Without a U, the gap in r²SCAN of a compound with moments on an open d shell can be several times too narrow."]}, "run_times": {"relaxation_and_ground_state": ["The learned potential PET-MAD, first guess at the structure, which DFT may not use (11 atoms): 32 s on 4 vCPUs (Intel Xeon).", "r²SCAN single point, 12 runs: from 5 s (11 atoms, 144 k-points, light settings) to 48 s (22 atoms, 100 k-points, spin-polarised, light settings) on 4 vCPUs, summing to 3.3 min.", "r²SCAN single point, 3 runs (22 atoms, spin-polarised): from 7 s (72 k-points, light settings) to 17 s (128 k-points) on 16 vCPUs (Intel Xeon), summing to 32 s.", "r²SCAN relaxation, 3 runs (spin-polarised): from 23 s (11 atoms, 256 k-points, 4 steps) to 67 s (22 atoms, 128 k-points, 5 steps) on 4 vCPUs (AMD EPYC 9R45), summing to 1.9 min.", "r²SCAN relaxation, 3 runs (11 atoms, 256 k-points, spin-polarised, 5 steps): 13 to 27 s each on 16 vCPUs (Intel Xeon), summing to 57 s.", "r²SCAN single point with band energies, 4 runs (22 atoms, 128 k-points, spin-polarised): from 23 s (bands at 61 k-points) to 36 s (bands at 53 k-points) on 16 vCPUs, summing to 1.8 min.", "Together these used 76 vCPU-minutes."]}}